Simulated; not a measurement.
{"step": "N2H4* → 2 NH2*", "covered_by": "acac*, 3 in the cell, or 1.8 a nm²", "abbreviations": {"acac": "acetylacetonate, C5H7O2"}, "face": "Mo(321)", "about": "Part of a network of reactions for the thermal atomic layer deposition of Mo on itself. The slab was cut from the crystal at rev-vdW-DF2's lattice (a = 3.149 Å), and is 8.2 Å thick, with its lowest 45% of atoms held. It has narrow (110) terraces, between close-packed steps. In rev-vdW-DF2's tests of this slab with Cl, CO and an adatom, a finer k-mesh than the energies' moved an energy of adsorption by up to 0.02 eV (0.9%), a wider cell (where the site was the same) by 0.010 eV (0.5%), and more held layers by 0.007 eV (0.4%), where the percentages are of those energies' mean size.", "method": "Plane-wave PAW DFT in our DFT code. rev-vdW-DF2 made the structures and vibrations, from starts that learned potentials proposed, and r²SCAN+rVV10, optB88-vdW and RPBE are single points on those structures. optB88-vdW is close kin to rev-vdW-DF2, so their agreement shows little. RPBE has no dispersion, so it binds large fragments too weakly, to the slab and to each other. A star marks what is adsorbed. Energies are electronic, with no zero-point energy unless they say so. PET-MAD ran with D3 dispersion. The slab is Mo99, with its lowest 45 atoms held, in a cell of 1.67 nm² by 27.5 Å, with a dipole correction. Its k-mesh is 2×2 shifted for structures and 2×2 shifted for energies, which are extrapolated from a Gaussian smearing of 0.2 eV. Each energy had a search for lower electronic states. rev-vdW-DF2's also tested for a magnet, and the other methods have spin only where it found one. In a bond or a structure the slab's atoms are marked (s) and the layer's (l), and z is from the slab's highest atom under the layer alone. Atoms count as bonded within 1.22 times the sum of their covalent radii plus 0.1 Å, and hollows of different stacking aren't told apart. Wavenumbers are with the slab held still, so by the reduced mass the stretch of a bond to one of its atoms is too low, by up to about half where that atom is much the lighter. The layer is held still too, so the stretch of a heavy atom's bond to one of its light atoms can be several times too low. The layer's copies are spectators, and whatever the equation names is added to them. Every structure has that same count, which stay whole on the slab but are arranged anew, and its energy is taken against the layer alone, as its own search arranged it, which needn't be the lowest way. What is added can squeeze the spectators into the rest of a small cell, which can cost more than on a wide face at this coverage. Only a metal atom that is added, bare or in a complex, may bond to spectators, and not if one of its ligands is their like. Any other bond to one counts as another species, and so as another step. Whether such a layer would form, or last at a process's temperature, isn't tested here. Each reactant and product is at its lowest found, in a cell of its own with the whole layer.", "the_layer_alone_in_rev-vdW-DF2": {"copies_by_their_bonds": {"C to 1 Mo; C to 2 Mo (×2); O to 2 Mo (×2)": 2, "O to 2 Mo (×2)": 1}}, "search": "The learned potential PET-MAD began 18 scans and 40 guesses with the bonds half made, tried tops in 112 further arrangements of the spectators, and refined the lowest. DFT tried 2 of its lowest paths, and a lower one may exist. Moves between sites, of the spectators too, are taken to be faster than the step.", "known_errors": ["Against 15 barriers of small molecules on Ru, Rh, Ir and NiAl, derived from measurements (three are those of functionals that match molecular beams, one of them RPBE), the mean absolute error was 0.41 eV (46% of the mean size) in rev-vdW-DF2, 0.50 (55%) in r²SCAN+rVV10, 0.35 (39%) in optB88-vdW and 0.16 (18%) in RPBE. On average rev-vdW-DF2 put the 7 from the gas 0.56 eV (77%) too low, the 5 splittings on the surface 0.29 eV (31%) too low and the 3 recombinations 0.28 eV (22%) too high. In rev-vdW-DF2, 29 differences between them of over 0.2 eV (0.87 on average) were 58% off, and 86% had the right sign. So rev-vdW-DF2 missed our pass mark (0.2 eV and 25%, with differences under 50% off and 85% right in sign). RPBE met it. Trends between faces are barely tested. No measured case had a halogen, a precursor or a large ligand, or was on Mo or a silicide.", "That check is of clean faces. Among spectators only two values were checked, water's binding among O on Ru and CO's barrier to burning among O on Rh (with 0.44 of a layer, against the measured 0.5), and the mean absolute error was 0.18 eV (20% of the mean size) in rev-vdW-DF2, 0.33 (37%) in r²SCAN+rVV10, 0.18 (21%) in optB88-vdW and 0.27 (30%) in RPBE. These are too few for a pass.", "A lower arrangement may exist. A fragment that is no step's reactant has seldom had such a start.", "Of 161 random states and tops on covered faces, a search twice as long from another seed found one lower by over 0.1 eV for 29 (18%), by 1.12 eV at most, and only a higher one for 25. It found one for 1 of the 2 that had none.", "In 14 random cases with no spin in the narrower cells, VASP's r²SCAN+rVV10 gave the saddles' heights over their two ends within 0.008 eV of this program's on average (1.0% of their mean size), and 0.04 eV at worst."], "outcome": "The top is a saddle that was converged on DFT's forces, with a negative curvature along its mode. DFT relaxations from its two sides gave the structures before and after it. Those could stop at 0.05 eV/Å, so either may be a shelf and no true minimum.", "top_above_the_reactants_eV": {"covered": {"rev-vdW-DF2": 0.15, "r²SCAN+rVV10": 0.17, "optB88-vdW": 0.11, "RPBE": 0.14, "range": "0.06 eV, 42% of their mean size (0.06 eV without RPBE)"}, "clean": {"rev-vdW-DF2": 0.15, "r²SCAN+rVV10": 0.21, "optB88-vdW": 0.12, "RPBE": 0.12}}, "top_above_the_free_molecule_eV": {"covered": {"rev-vdW-DF2": -1.61, "r²SCAN+rVV10": -1.74, "optB88-vdW": -1.65, "RPBE": -0.73, "range": "1.01 eV, 71% of their mean size (0.13 eV without RPBE)", "signs": "agree"}, "clean": {"rev-vdW-DF2": -1.72, "r²SCAN+rVV10": -1.85, "optB88-vdW": -1.73, "RPBE": -1.02}}, "top_above_the_products_eV": {"covered": {"rev-vdW-DF2": 3.61, "r²SCAN+rVV10": 3.93, "optB88-vdW": 3.63, "RPBE": 3.52, "range": "0.41 eV, 11% of their mean size (0.32 eV without RPBE)"}, "clean": {"rev-vdW-DF2": 3.62, "r²SCAN+rVV10": 3.94, "optB88-vdW": 3.64, "RPBE": 3.62}}, "reaction_energy_eV": {"covered": {"rev-vdW-DF2": -3.46, "r²SCAN+rVV10": -3.77, "optB88-vdW": -3.53, "RPBE": -3.38, "range": "0.39 eV, 11% of their mean size (0.31 eV without RPBE)", "signs": "agree"}, "clean": {"rev-vdW-DF2": -3.47, "r²SCAN+rVV10": -3.73, "optB88-vdW": -3.52, "RPBE": -3.5}}, "rise_of_the_top_from_the_clean_face_eV": {"r²SCAN+rVV10": 0.1, "optB88-vdW": 0.09, "RPBE": 0.29, "signs": "agree"}, "rates": {"about": "By transition-state theory, at kT/h over the highest in free energy of the top and the two sides, with no tunnelling, diffusion or count of equivalent paths. Where two fragments meet, a constant is per site, and is to be multiplied by both coverages. The adsorbate's atoms vibrate harmonically on a rigid slab, with imaginary modes and those under 50 cm⁻¹ raised to that, which understates the entropy of what is loosely bound. They leave out the layer's own vibrations and the entropy of its arrangements.", "°C": [200, 300, 400], "forward": {"rev-vdW-DF2_zero_point_change_to_the_top_eV": -0.09, "rev-vdW-DF2_prefactor_over_the_top_at_300_°C_per_s": "1.8e+13", "log10_rate_constant_per_s": {"rev-vdW-DF2": [12.5, 12.7, 12.9], "r²SCAN+rVV10": [12.3, 12.5, 12.7], "optB88-vdW": [13.0, 13.1, 13.1], "RPBE": [12.6, 12.8, 12.9], "range": [0.7, 0.6, 0.4], "range_without_RPBE": [0.7, 0.6, 0.4]}}, "backward": {"rev-vdW-DF2_zero_point_change_to_the_top_eV": 0.02, "rev-vdW-DF2_prefactor_over_the_top_at_300_°C_per_s": "1.7e+13", "log10_rate_constant_per_s": {"rev-vdW-DF2": [-25.4, -18.7, -13.9], "r²SCAN+rVV10": [-28.9, -21.5, -16.4], "optB88-vdW": [-25.7, -18.9, -14.1], "RPBE": [-24.5, -17.9, -13.3], "range": [4.4, 3.6, 3.1], "range_without_RPBE": [3.5, 2.8, 2.5]}}, "from_the_gas": {"about": "Of an ideal gas that is trapped at every collision, and then either leaves or takes this step, on 15 sites a nm². It assumes a free way to where the path begins, which may be a ready hole in the layer, so the real chance may be orders of magnitude lower.", "collisions_per_site_and_s_at_10_Pa": [14000.0, 13000.0, 12000.0], "log10_chance_per_collision_if_the_way_in_is_free": {"rev-vdW-DF2": [0.0, 0.0, 0.0], "r²SCAN+rVV10": [0.0, 0.0, 0.0], "optB88-vdW": [0.0, 0.0, 0.0], "RPBE": [0.0, 0.0, 0.0], "range": [0.0, 0.0, 0.0], "range_without_RPBE": [0.0, 0.0, 0.0]}}}, "in_rev-vdW-DF2": {"apart": {"N2H4*": "N to 1 Mo (×2)", "NH2*": "N to 2 Mo"}, "along_the_path": {"before": {"eV_against_the_top_on_the_structures_mesh": -0.13, "parting_N1–N4_Å": 1.47, "bonded": "N to 1 Mo (×2)"}, "top": {"eV_against_the_top_on_the_structures_mesh": 0.0, "parting_N1–N4_Å": 1.68, "bonded": "N to 1 Mo (×2)"}, "after": {"eV_against_the_top_on_the_structures_mesh": -3.3, "parting_N1–N4_Å": 5.25, "bonded": "N to 2 Mo (×2)"}}, "at_the_top": {"bonds_to_the_slab_Å": {"N1–Mo(s)": [2.18], "N4–Mo(s)": [2.19]}, "own_bonds_Å": {"N1–H2": 1.03, "N1–H3": 1.03, "N1–N4": 1.68, "N4–H5": 1.03, "N4–H6": 1.03}, "bader_charge_e": -0.13, "bader_charges_e": {"N1": -0.82, "H2": 0.37, "H3": 0.39, "N4": -0.82, "H5": 0.39, "H6": 0.36}, "work_function_eV": {"the_layer_alone": 3.55, "with_it": 3.12}, "wavenumbers_cm-1": "540i 67 109 153 368 385 441 465 919 959 983 1065 1445 1478 3263 3312 3374 3417", "to_the_nearest_spectators_Å": ["H3–H(l) 2.45", "H5–H(l) 2.97", "H6–H(l) 4.94"], "structure_Å": "N1 0.00 0.00 1.96; H2 0.19 -0.68 2.70; H3 -0.76 0.62 2.26; N4 1.38 0.95 1.87; H5 1.01 1.91 1.84; H6 1.89 0.82 2.76; Mo(s) -0.10 -0.77 -0.08; Mo(s) 2.35 0.66 -0.07; H(l) -3.20 0.77 2.13; H(l) 2.19 4.59 2.36; H(l) 5.35 -2.70 2.50"}}, "notes": ["Some of the clean face's values are from a cell of another width."], "doubts": ["The barrier to getting through the layer from the gas has no estimate here, and may be what limits this step."], "run_times": ["a search for a fragment's layers with the learned potential PET-MAD (225 atoms): 10,186 s on 16 vCPUs (AMD EPYC).", "anneals by molecular dynamics, and relaxations with a learned potential, and not DFT (141 atoms): 88 s on one shared H100.", "relaxations with a learned potential, and not DFT (141 atoms): 3 s on one shared H100.", "rev-vdW-DF2 relaxation of a slab in our DFT code, 4 runs (141 atoms): 270 to 984 s each on 16 vCPUs (AMD EPYC).", "rev-vdW-DF2 single point on a slab in our DFT code, with a search for lower electronic states, 4 runs (141 to 147 atoms): 96 to 1,101 s each on 16 vCPUs (AMD EPYC, Intel Xeon).", "a search for a fragment's poses with the learned potential PET-MAD (105 atoms): 317 s on 16 vCPUs (Intel Xeon).", "a search for a step's saddles with the learned potential PET-MAD, 2 runs (105 to 147 atoms): 922 to 2,612 s each on 16 vCPUs (AMD EPYC).", "a search for a fragment's poses among spectators with the learned potential PET-MAD (147 atoms): 979 s on 16 vCPUs (AMD EPYC).", "rev-vdW-DF2 search for a saddle and its ends in our DFT code, with the learned potential PET-MAD choosing the steps (147 atoms): 3,419 s on 16 vCPUs (Intel Xeon).", "r²SCAN+rVV10 single point on a slab in our DFT code, with a search for lower electronic states, 2 runs (141 to 147 atoms): 347 to 610 s each on 16 vCPUs (AMD EPYC, Intel Xeon).", "optB88-vdW single point on a slab in our DFT code, with a search for lower electronic states, 2 runs (141 to 147 atoms): 113 to 267 s each on 16 vCPUs (AMD EPYC, Intel Xeon).", "RPBE single point on a slab in our DFT code, with a search for lower electronic states, 2 runs (141 to 147 atoms): 68 to 74 s each on 16 vCPUs (AMD EPYC).", "rev-vdW-DF2 force constants of an adsorbate by finite differences in our DFT code (147 atoms): 3,514 s on 16 vCPUs (Intel Xeon)."]}